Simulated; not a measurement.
{"formula": "BaAgBSe3", "space_group": "C2/m", "property": "orbital make-up of the electronic states", "method": {"name": "r²SCAN+rVV10, with Löwdin's projections of the states", "program": "our DFT code", "known_error": "In our tests on 61 crystals, our DFT code and VASP agreed within 0.05 eV on a centre and 1 point on a share nine times in ten, but another choice of orbitals often changes a share by 10 to 60% of itself, and typically moves a centre by 0.1 eV, or by 0.3 for an early metal's d and 0.7 for a metal's p."}, "notes": ["Our DFT code projects the states on free atoms' orbitals, made orthogonal by Löwdin's method, and our own script averages over energy, so counts and shares are approximate.", "A shell's centre is the mean energy of the middle 80% of its filled states, over all its element's atoms, and its marks are the means around their 10% and 90% points. Its count includes its share of the bonds, so a formally empty shell has one too.", "Energies are from the valence-band top, and states are counted down to −12 eV, or −17 for Ba 5p, B 2p and Se 4p. A shell may have gaps between its marks, so its centre is a mean and needn't be a level. Weight in a distant band can pull a mark far out, and the centre too.", "The shares of the highest filled and the lowest empty state are means over any states that are degenerate with them. Those within 0.3 eV can differ, since a flatter band nearby can outweigh that state.", "The rest of the states lies in shells that aren't named, such as most elements' outer s, or in no orbital, as between the atoms. Most metals' empty p shells aren't projected on, so their neighbours' counts and shares take in part of that weight.", "The empty d shell of Ba is projected on for the shares, and not for the counts.", "The d shell of Ba is wide enough to take in part of the neighbours' states, so its weight in the filled states can be too high.", "These states are calculated without spin–orbit coupling, which would split Ba 5p and Se 4p.", "The remaining notes are on the crystal's structure and ground state.", "r²SCAN+rVV10 puts Cu's and Ag's filled d levels too high, so such a compound's gap is typically 0.6 to 1.1 eV too narrow, and can close."], "structure": {"cell": {"a": 11.781, "b": 6.911, "c": 8.331, "beta": 116.1}, "sites": [["Ag", "4g", 0, 0.2076, 0], ["Ba", "4i", 0.202, 0, 0.7254], ["B", "4i", 0.4607, 0, 0.2658], ["Se", "4i", 0.278, 0, 0.1627], ["Se", "8j", 0.0595, 0.2571, 0.3234]], "relaxed_in": "r²SCAN+rVV10", "starting_structure": "a calculated one from the Alexandria database"}, "values": {"filled_shells": {"Ag 4d": {"electrons_per_atom": 9.8, "centre_eV": -3.97, "lower_mark_eV": -4.9, "upper_mark_eV": -2.6}, "Ba 5p": {"electrons_per_atom": 6.0, "centre_eV": -12.87, "lower_mark_eV": -13.5, "upper_mark_eV": -12.3}, "B 2p": {"electrons_per_atom": 2.3, "centre_eV": null, "lower_mark_eV": null, "upper_mark_eV": -2.2}, "Se 4p": {"electrons_per_atom": 4.7, "centre_eV": -2.47, "lower_mark_eV": -5.6, "upper_mark_eV": -0.7}}, "shares_within_0.3_eV_of_the_valence_band_top_percent": {"Se 4p": 84, "Ag 4d": 7, "Ba 5d": 3, "B 2p": 1, "the rest": 5}, "shares_within_0.3_eV_of_the_conduction_band_bottom_percent": {"B 2p": 37, "Se 4p": 14, "Ba 5d": 13, "Ag 4d": 1, "the rest": 34}, "shares_of_the_highest_filled_state_percent": {"Se 4p": 73, "Ag 4d": 14, "Ba 5d": 5, "B 2p": 1, "the rest": 8}, "shares_of_the_lowest_empty_state_percent": {"B 2p": 36, "Ba 5d": 16, "Se 4p": 12, "the rest": 35}}, "ground_state": {"method": "r²SCAN+rVV10", "program": "our DFT code", "energy_above_hull_meV_per_atom": 52, "magnetic_order": "none"}, "notes_on_the_results": {"notes": ["Part of B 2p lies far down, among the s bands, which pull its lower mark down to −13.0 eV, and can pull its centre too, which comes out at −5.88 eV, so neither is given as a value.", "The highest energy at which Ba 5p holds most of the states is −12.57 eV, with no empty range between that and the next filled states."]}, "run_times": {"this_property": ["Our DFT code, r²SCAN+rVV10 single point with density of states, 2 runs (12 atoms, 100 k-points, 800-point k-mesh for the density of states): 43 to 55 s each on 16 vCPUs (AMD EPYC).", "Of these, the runs added for the analysis of the shells (methods run: r²SCAN+rVV10) used 11 vCPU-minutes.", "Of these, the runs added for the analysis of the band edges (methods run: r²SCAN+rVV10) used 15 vCPU-minutes.", "A calculation may also rest on runs that weren't added for it."]}}